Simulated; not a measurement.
{"formula": "Li2BaAl2Ge2", "space_group": "R-3m", "property": "optical response and colour of a metal", "method": {"name": "r²SCAN", "program": "dft", "known_error": "In our tests on 21 metals, its reflectance near 633 nm missed the measured one by 4 percentage points in the median, but by 19 to 28 in copper, TiN and AuAl₂, and in an earlier test by 38 in VN."}, "notes": ["The spectrum is that of independent particles, without local fields or spin–orbit coupling. The free electrons' damping isn't calculated, but taken as 0.1 eV. The transitions between bands are smeared by 0.1 eV, and their lifetimes, which would smooth peaks and dips, are left out.", "A reflectance is a flat surface's at normal incidence, and the colour is that of its mirror reflection in daylight. They and ε are means over polarisations. The film is free-standing and has that mean ε, and the sunlight is AM1.5G. The sphere is far smaller than the wavelength, and a value for a range is a mean over photon energy. The dip is the lowest clear local minimum from 390 to 750 nm, and its place is only rough.", "The lowest plasmon is taken as the first energy at which ε₁ rises through zero with an ε₂ under 2, or under 5 if that zero is sharp. The strongest peak of energy loss can lie far higher. Over 8 eV ε₁ often grazes zero, so the plasmon can be many eV wide, and another zero could have counted. Its energy hasn't been tested against measurement."], "values": {"unscreened_plasma_energy_of_free_electrons_eV": 2.08, "least_unscreened_plasma_energy_over_polarisations_eV": 1.71, "polarisation_of_plasmon_and_onset": "across c", "lowest_plasmon_eV": 12.35, "interband_onset_eV": 0.54, "reflectance_percent": {"450 nm": 49, "550 nm": 52, "633 nm": 52, "650 nm": 50}, "permittivity_at_633_nm": {"ε1": 24, "ε2": 24}, "dip_in_reflectance": {"wavelength_nm": 460, "reflectance_percent": 49}, "interband_ε2": {"0.5 eV": 0.8, "0.75 eV": 5.2, "1 eV": 13, "1.25 eV": 12, "1.5 eV": 12, "2 eV": 26, "3 eV": 22, "5 eV": 5.8}, "colour_CIELAB": {"L*": 77, "a*": 0, "b*": 3, "C*": 3}, "sunlight_absorbed_by_an_opaque_piece_percent": 53, "daylight_through_a_10_nm_film_percent": 17, "width_of_hyperbolic_range_eV": 0.0, "absorption_of_a_small_sphere_in_water_um2_per_um3": {"400 to 700 nm": 8.9, "700 to 1350 nm": 2.8}, "mean_interband_ε2_from_800_to_2500_nm": 9.2}, "structure": {"cell": {"a": 4.352, "c": 26.627}, "sites": [["Li", "6c", 0, 0, 0.1489], ["Ba", "3a", 0, 0, 0], ["Al", "6c", 0, 0, 0.4474], ["Ge", "6c", 0, 0, 0.2491]], "relaxed_in": "r²SCAN", "starting_structure": "a calculated one from the Alexandria database"}, "ground_state": {"method": "r²SCAN", "program": "dft", "energy_above_hull_meV_per_atom": 0, "magnetic_order": "none"}, "notes_on_the_results": {"notes": ["The free electrons' plasma energy is 2.08 eV (2.2 across c and 1.7 along c). The plasmon is given for light polarised across c, where the crystal conducts best. That polarisation's ε₁ first rises through zero at 0.44 eV, but with an ε₂ of 5.9 that is too damped to count as a plasmon. The lowest zero that is sharp, or has little loss, is the plasmon at 12.35 eV.", "Up to 8 eV, the mean ε₂ of the transitions between bands has local peaks of 29 at 2.1 eV and 24 at 3.1 eV. For light polarised across c, the ε₂ of the transitions between bands first reaches 1 at 0.54 eV. A clear window, in which it stays under 1 just above the plasmon, is looked for only where the plasmon lies under 5 eV.", "At 633 nm, by axis, ε is 29 + 29i across c and 13 + 14i along c. Depending on the polarisation, it reflects 56% across c and 43% along c, a contrast of 13 points.", "The absorption of a small sphere of it in water has no strong, clear peak between 0.5 and 5 eV, but rises to 70 μm² per μm³ by 5 eV. The sphere's plasmon needs ε₁ near −3.5 and a small ε₂.", "From 3.09 eV to 4.05 eV, ε₁ is negative for one polarisation and positive for another, and that is the widest of several such stretches. But to count as hyperbolic it has to be larger in size than ε₂ in both, and no such range is 0.05 eV wide. Within that stretch it comes nearest at 3.88 eV, where ε is −7.3 + 16i across c and 9.2 + 20i along c."]}, "run_times": {"this_property": ["r²SCAN single point with independent-particle optics (7 atoms, 400 k-points, 73 bands, k·p interpolation between the k-points): 47 s on 4 vCPUs (Intel Xeon)."]}}